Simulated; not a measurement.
{"formula": "La3Y2Rh2", "space_group": "C2/m", "property": "plasma frequency and Fermi velocity", "method": {"name": "r²SCAN", "program": "The DFT code and BoltzTraP2 26.3.1", "known_error": "In our tests on 28 metals, its plasma frequencies missed the measured ones by 13% in the median and were mostly too high, most of all in the magnets Fe and FeSn, at 1.7 and 2.6 times the measured."}, "notes": ["BoltzTraP2 interpolated the bands from 765 irreducible k-points. The sums over the Fermi surface are at 300 K, without spin–orbit coupling. The plasma frequency is Drude's, unscreened. All electrons are taken to have one mean free path λ, which isn't calculated. Correlations that make electrons heavier are left out."], "values": {"plasma_frequency_eV": 2.84, "rms_fermi_velocity_1e5_m_per_s": 3.17, "resistivity_times_mean_free_path_1e-16_ohm_m2": 20.7, "lowest_plasma_frequency_eV": 2.31, "highest_plasma_frequency_eV": 3.37, "resistivity_times_mean_free_path_along_best_axis_1e-16_ohm_m2": 15.2, "resistivity_times_mean_free_path_along_worst_axis_1e-16_ohm_m2": 29.8}, "structure": {"cell": {"a": 12.471, "b": 3.93, "c": 9.207, "beta": 115.63}, "sites": [["La", "2a", 0, 0, 0], ["La", "4i", 0.1114, 0, 0.4223], ["Y", "4i", 0.3224, 0, 0.1871], ["Rh", "4i", 0.314, 0, 0.7489]], "relaxed_in": "r²SCAN", "starting_structure": "a calculated one from the Alexandria database"}, "ground_state": {"method": "r²SCAN", "program": "dft", "energy_above_hull_meV_per_atom": 53, "magnetic_order": "none"}, "notes_on_the_results": {"notes": ["The plasma frequency is 3.37 eV along b, 2.73 at 9° from the normal to the ab plane and 2.31 at 9° from a, with a root mean square of 2.84. On their own k-mesh, these sums have 0.89 states per eV and atom at the Fermi level.", "The resistivity times λ is 15.2 × 10⁻¹⁶ Ω m² along b, 21.8 normal to the ab plane and 29.8 along a, with a harmonic mean of 20.7."]}, "run_times": {"this_property": ["r²SCAN single point with band energies, 5 runs (7 atoms, 240 k-points): from 8 s (bands at 111 k-points) to 25 s (bands at 765 k-points) on 16 vCPUs (AMD EPYC), summing to 84 s.", "BoltzTraP2, band interpolation and Boltzmann transport, 3 runs (7 atoms, 7 bands): from 6 s (314 irreducible k-points) to 7 s (111 irreducible k-points) on 4 vCPUs (Intel Xeon), summing to 19 s.", "Together these used 24 vCPU-minutes."]}}